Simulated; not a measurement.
{"formula": "Sr2RhPd3In4", "space_group": "P-4m2", "property": "Bader charges", "method": {"name": "r²SCAN, with Bader's analysis of the density", "program": "our DFT code", "known_error": "In our tests on over 100 crystals, our DFT code's and VASP's mean charges of an element differed by 0.01 e in the median, and by about 0.3 e at most, in perchlorates, where our DFT code's match a calculation with all the electrons."}, "notes": ["Sites are numbered by element in the order of the structure's list, and are given only where an element's atoms differ by 0.05 e or more.", "A Bader charge is not an oxidation state: in a salt it's usually smaller, and in an alloy it also counts how the atoms share the space.", "Our own script averages the atoms' charges, and gives any maximum of the density on a bond between two like atoms of a non-metal or metalloid to those atoms.", "Electrons between the atoms, as in an electride, count as an atom's unless the density has a maximum there."], "structure": {"cell": {"a": 4.595, "c": 10.943}, "sites": [["Sr", "2g", 0, 0.5, 0.2382], ["Rh", "1a", 0, 0, 0], ["Pd", "1b", 0.5, 0.5, 0], ["Pd", "2g", 0, 0.5, 0.6341], ["In", "1c", 0.5, 0.5, 0.5], ["In", "1d", 0, 0, 0.5], ["In", "2g", 0, 0.5, 0.8776]], "relaxed_in": "r²SCAN", "starting_structure": "a calculated one from the Alexandria database"}, "values": {"mean_charges_e": {"Sr": 1.43, "Rh": -0.85, "Pd": -0.97, "In": 0.22}, "charges_of_unlike_sites_e": {"Pd1": -0.75, "Pd2": -1.08}, "mean_basin_volumes_Å3": {"Sr": 19.8, "Rh": 24.2, "Pd": 25.7, "In": 22.6}}, "ground_state": {"method": "r²SCAN", "program": "our DFT code", "energy_above_hull_meV_per_atom": 31, "magnetic_order": "none"}, "run_times": {"this_property": ["Our DFT code, r²SCAN single point with Bader charges (10 atoms, 384 k-points): 44 s on 4 vCPUs (AMD EPYC)."]}}